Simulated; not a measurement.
{"formula": "C4H3KO4", "space_group": "Pbcm", "property": "band gap", "method": {"name": "HSE06, without phonons or spin–orbit coupling, but for the values that name the coupling", "program": "dft"}, "notes": ["HSE06's band edges were sought on its k-mesh, at points where the ground state's bands lie at or near their edges, and where its own levels pointed to a narrower gap. So a place that symmetry doesn't fix is usually taken from those bands, and is only rough.", "Coordinates of k are in the reciprocal axes of the conventional cell."], "structure": {"cell": {"a": 4.429, "b": 7.643, "c": 15.886}, "sites": [["K", "4c", 0.2408, 0.25, 0], ["H", "4d", 0.0002, 0.7077, 0.25], ["H", "8e", 0.4145, 0.5697, 0.6765], ["C", "8e", 0.2177, 0.6027, 0.1474], ["C", "8e", 0.4155, 0.5088, 0.2079], ["O", "8e", 0.0079, 0.7058, 0.1746], ["O", "8e", 0.2643, 0.5802, 0.0711]], "relaxed_in": "r²SCAN+rVV10", "starting_structure": "a measured one from the Crystallography Open Database"}, "values": {"band_gap_eV": 4.72, "gap_type": "indirect", "valence_top_at": "zone-boundary point k = (0.5, 0, 0)", "conduction_bottom_at": "Γ", "least_direct_gap_eV": 4.8, "least_direct_gap_at": "near k = (0.06, 0, 0)", "band_gap_with_spin_orbit_eV": 4.72}, "ground_state": {"method": "r²SCAN+rVV10", "program": "dft", "energy_above_hull_meV_per_atom": 183, "band_gap_eV": 3.38, "magnetic_order": "none"}, "notes_on_the_results": {"notes": ["Spin–orbit coupling doesn't change the gap in r²SCAN on this structure, and so is taken not to change HSE06's."], "on_the_method": {"known_error": "In our tests on crystals other than halides to which it gave 4 to 6 eV, HSE06 missed 14 measured band gaps by 0.4 eV on average, nearly always too narrow, and 28 edges of absorption by as much, either way."}}, "run_times": {"this_property": ["HSE06 single point with band energies (48 atoms, 18 k-points, bands at 7 k-points): 45 s on 16 vCPUs (AMD EPYC).", "r²SCAN single point (48 atoms, 16 k-points): 27 s on 4 vCPUs (AMD EPYC).", "r²SCAN single point (48 atoms, 80 k-points): 20 s on 16 vCPUs (AMD EPYC).", "r²SCAN single point with band energies, 2 runs (48 atoms, 16 k-points): 8 s (bands at 8 k-points) and 16 s (bands at 31 k-points) on 16 vCPUs (AMD EPYC).", "r²SCAN+SOC single point with band energies (48 atoms, 16 k-points, with a search for the band edges over many further k-points): 31 s on 16 vCPUs (AMD EPYC).", "Together these used 34 vCPU-minutes.", "Of these, the runs added for a study of the band edges with spin–orbit coupling (methods run: r²SCAN, r²SCAN+SOC) used 22 vCPU-minutes.", "A calculation may also rest on runs that weren't added for it."]}}